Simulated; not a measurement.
{"material": "Ru₂Si on AlAs(110)", "family": "semiconductors under one contact", "design": {"semiconductor": "AlAs", "face": "(110)", "contact": "Ru2Si"}, "name": "Ru₂Si on AlAs(110)", "semiconductor": "AlAs", "semiconductor_face": "(110)", "contact": "Ru2Si", "contact_structure": "Co₂Si type", "contact_space_group": "Pnma", "spin": "none, so any magnetic order is left out", "terminating_element": null, "segregated_element": null, "method": "Periodic cells of alternating semiconductor and contact, each with two interfaces and its own orientation of the contact, which takes the strain. The learned potential PET-MAD chose each cell's endings and arrangement. Our DFT code then relaxed all but the semiconductor's middle in r²SCAN (PAW, 480 eV). A barrier joins r²SCAN's Fermi level to the bulk's HSE06 band edges through the electrostatic potential in that middle, with spin–orbit coupling in the valence edge. It and the interface energy are means of the cell's two interfaces. The interface energy is against the bulk semiconductor and the strained contact, whose strain energy is the learned potential's, at the chemical potentials given, which are in the middle of any range that is left free, and against the pure element for any added atoms. That with no reservoir has each cell at the potentials that favour it least, of those that the two crystals allow. A relaxation has settled once its forces are under 0.12 eV/Å and the next step promises under 0.03 eV, or once they are under 0.35 eV/Å and two steps have gained under 0.03 eV.", "check_against_measurements": {"summary": "The calculated electron barriers were compared with 84 published values, for cleanly laid metals and a few silicides on 16 semiconductors, and their difference between two semiconductors under one contact was 0.42 eV off (root mean square), or 0.38 eV without two partly finished cases. Diamond, SiC, GaN and ZnO were then set aside, as their barriers had been 0.6 to 1.2 eV off in separate checks of changing the contact, and on the other eleven it was 0.30 eV off, against 0.58 eV for predicting none, with barriers that were 0.16 eV too low on average, and nearly 0.4 eV on ZnS, ZnTe and CdTe. The difference between two contacts on one III–V crystal was worse than predicting none, and so was that between two nitrides or other such compounds on Si or Ge. On Ge, counting a later comparison, six of the seven contacts that were calculated under 0.35 eV measure 0.49 to 0.60. The ordered alloys, InAs, GaSb, AlSb, AlP, BP, BAs, BeTe, CdSe, the polar faces of CdS, compound contacts on any of these but Si and Ge, hole barriers, interface energies and the effect of changing the face are unchecked.", "properties": {"electron barrier": {"bar": "missed, with an error in a change of 0.42 eV, against a bar of 0.40 and 1.50 for predicting no change, once two partly finished cases are counted", "least_change_taken_as_resolved": "0.45 eV"}}, "failed": {"a barrier's change between two contacts on one III–V crystal": "an error in a change of 0.22 eV, against a bar of 0.40 and 0.17 for predicting no change", "a barrier's change between two nitrides or other such compounds on Si or Ge": "an error in a change of 0.36 eV, against a bar of 0.40 and 0.26 for predicting no change"}}, "notes": ["with one cell, the barrier is that of the arrangement found, and another search could give a different one", "arsenic's chemical potential is against its layers as r²SCAN relaxed them, which lie much further apart than in grey arsenic", "every interface is clean and at 0 K; the search lets the outer 3 to 4 Å of each crystal mix, which for a reactive metal can take up most or all of the contact, as that may be only 11 Å thick", "the search is short and can miss the lowest arrangement, and the barriers have no image lowering or band bending", "the k-mesh is shifted to leave out the zone's centre, so states at a band's very edge aren't sampled; a negative barrier means that the Fermi level lies in the band, and its size is rough", "VASP supplied the band edges' small steps from the k-mesh to the true extrema, and the spin–orbit shift"], "electron_barrier_eV": 0.78, "hole_barrier_eV": 1.21, "hse06_band_gap_eV": 1.99, "interface_energy_J_per_m2": 0.73, "interface_energy_with_no_reservoir_J_per_m2": 0.77, "values_are": "means over the cells", "cells_without_a_result": 0, "barrier_standard_error_eV": 0.14, "barrier_standard_error_is": "from the 0.14 eV by which such a contact's cells usually scatter", "chemical_potentials_against_the_elements_eV": {"Al": -0.63, "As": -0.63, "Ru": -0.3, "Si": -0.6}, "cells": [{"contact_face": "(010)", "contact_strains_percent": [-6.0, -6.6], "area_angstrom2": 68.4, "formula": "Al39As39Ru63Si32", "electron_barrier_eV": 0.78, "hole_barrier_eV": 1.21, "interface_energy_J_per_m2": 0.73, "rough_electron_barriers_at_the_semiconductors_upper_and_lower_faces_from_the_field_in_its_middle_eV": [0.65, 0.91], "k_mesh": [4, 4, 1], "largest_force_eV_per_angstrom": 0.096, "relaxation_settled": true, "thickest_mixed_layer_angstrom": 0.0, "contact_atoms": 95, "contact_atoms_over_3.6_angstrom_from_the_semiconductors": 70, "structure_from_the_learned_potential": {"lattice_angstrom": [[4.014, 5.676, 0.0], [-8.028, 5.676, 0.0], [-5.903, -0.032, 43.927]], "species": ["Ru", "Ru", "Ru", "Ru", "Ru", "Ru", "Si", "Ru", "Ru", "Si", "Si", "Si", "Si", "Si", "Si", "Si", "Ru", "Ru", "Ru", "Ru", "Ru", "Ru", "Ru", "Al", "As", "Al", "As", "Al", "As", "As", "As", "As", "Al", "Al", "Al", "Al", "Al", "Al", "As", "As", "As", "Al", "As", "Al", "As", "Al", "As", "Al", "As", "Al", "As", "Al", "As", "Al", "As", "Al", "As", "Al", "As", "Al", "As", "Al", "As", "Al", "As", "Al", "As", "Al", "As", "Al", "As", "Al", "As", "Al", "As", "Al", "As", "Al", "As", "Al", "As", "Al", "As", "As", "As", "As", "Al", "Al", "Al", "Al", "Al", "Al", "As", "As", "As", "As", "Al", "As", "As", "Al", "Al", "Ru", "Ru", "Ru", "Ru", "Ru", "Ru", "Ru", "Si", "Si", "Ru", "Si", "Si", "Si", "Ru", "Si", "Si", "Ru", "Si", "Ru", "Ru", "Ru", "Ru", "Ru", "Ru", "Si", "Si", "Ru", "Ru", "Si", "Si", "Ru", "Ru", "Ru", "Ru", "Ru", "Ru", "Si", "Si", "Si", "Si", "Ru", "Ru", "Ru", "Ru", "Ru", "Ru", "Ru", "Ru", "Si", "Si", "Ru", "Ru", "Si", "Si", "Ru", "Ru", "Ru", "Ru", "Ru", "Ru", "Si", "Si", "Si", "Si", "Ru", "Ru", "Ru", "Ru", "Ru", "Ru", "Ru", "Ru"], "cartesian_positions_angstrom": [[1.118, 3.342, -16.603], [-6.262, 5.955, -16.47], [-2.476, 5.978, -16.544], [-4.391, 9.846, -16.218], [-1.908, 3.189, -16.557], [-0.162, 7.293, -16.038], [-4.094, 4.291, -16.312], [1.944, 5.974, -16.284], [-2.111, 8.797, -16.317], [-0.162, 1.473, -16.388], [-4.495, 7.497, -16.154], [-0.434, 4.928, -15.735], [-6.292, 4.711, -14.466], [2.105, 4.023, -14.381], [-2.332, 2.071, -14.503], [-1.954, 6.928, -14.294], [-4.32, 5.933, -14.334], [3.745, 5.823, -14.02], [-0.028, 2.996, -14.031], [-0.54, 8.842, -13.867], [0.52, 5.805, -13.761], [-3.78, 8.677, -13.806], [-2.12, 4.59, -13.79], [-6.101, 7.306, -13.087], [-3.923, 4.811, -12.202], [-1.219, 1.631, -12.288], [-0.44, 4.398, -12.067], [-2.007, 8.522, -11.988], [-4.003, 10.156, -11.936], [-6.089, 7.193, -10.272], [-1.995, 7.146, -9.981], [2.004, 7.041, -10.01], [-4.086, 5.831, -9.97], [-0.036, 5.657, -9.985], [-3.965, 11.358, -9.814], [-6.033, 8.452, -8.116], [-2.003, 2.856, -8.029], [-1.967, 8.534, -7.975], [-4.001, 4.287, -8.058], [0.013, 4.229, -8.017], [-4.012, 9.851, -7.949], [-4.014, 5.676, -6.021], [-2.007, 7.095, -6.021], [-8.028, 5.676, -6.021], [-6.021, 7.095, -6.021], [0.0, 5.676, -6.021], [-2.007, 1.419, -6.021], [-2.007, 8.514, -4.014], [-4.014, 4.257, -4.014], [-6.021, 8.514, -4.014], [-4.014, 9.934, -4.014], [-2.007, 2.838, -4.014], [0.0, 4.257, -4.014], [-4.014, 5.676, -2.007], [-2.007, 7.095, -2.007], [0.0, 0.0, -2.007], [-6.021, 7.095, -2.007], [0.0, 5.676, -2.007], [-2.007, 1.419, -2.007], [-2.007, 8.514, 0.0], [-4.014, 4.257, 0.0], [-6.021, 8.514, 0.0], [-4.014, 9.934, 0.0], [-2.007, 2.838, 0.0], [0.0, 4.257, 0.0], [-4.014, 5.676, 2.007], [-2.007, 7.095, 2.007], [-8.028, 5.676, 2.007], [-6.021, 7.095, 2.007], [0.0, 5.676, 2.007], [-2.007, 1.419, 2.007], [-2.007, 8.514, 4.014], [-4.014, 4.257, 4.014], [2.007, 2.838, 4.014], [-4.014, 9.934, 4.014], [-2.007, 2.838, 4.014], [0.0, 4.257, 4.014], [-4.014, 5.676, 6.021], [-2.007, 7.095, 6.021], [-8.028, 5.676, 6.021], [-6.021, 7.095, 6.021], [0.0, 5.676, 6.021], [-2.007, 1.419, 6.021], [-4.018, 9.898, 8.001], [-4.02, 4.247, 8.04], [0.002, 4.244, 8.022], [-2.011, 8.517, 7.996], [-2.007, 2.845, 8.024], [-6.026, 8.493, 8.052], [-3.993, 11.324, 9.964], [-4.048, 5.713, 9.993], [-0.003, 5.702, 9.971], [2.022, 7.089, 10.03], [-2.028, 7.113, 10.017], [-6.049, 7.108, 10.114], [-4.461, 10.098, 12.014], [-2.22, 8.407, 12.086], [-3.983, 4.701, 12.249], [-0.268, 4.498, 12.104], [-1.617, 1.986, 12.38], [-5.937, 8.073, 12.423], [-2.12, 4.294, 13.684], [-0.662, 8.788, 13.933], [3.529, 5.965, 13.953], [-3.77, 8.644, 13.968], [0.154, 3.064, 13.996], [0.336, 5.93, 13.919], [-4.093, 5.807, 14.422], [-1.906, 6.804, 14.433], [1.64, 7.797, 14.692], [-6.173, 7.108, 14.742], [-2.371, 10.42, 14.665], [2.184, 4.11, 14.635], [-3.718, 3.987, 16.168], [-2.255, 8.483, 16.28], [-4.422, 7.578, 16.348], [-0.228, 4.783, 15.876], [1.954, 5.918, 16.22], [0.36, 1.211, 16.712], [-0.041, 7.43, 16.446], [-4.027, 10.255, 16.607], [-1.412, 2.862, 16.757], [-2.266, 5.715, 16.639], [1.452, 3.289, 16.81], [-5.413, 5.447, 16.815], [-1.763, 6.844, 18.699], [2.3, 4.052, 18.844], [-2.179, 4.177, 18.987], [-6.197, 7.07, 18.898], [1.149, 7.65, 18.629], [-2.791, 10.515, 18.802], [-3.931, 5.882, 18.912], [0.088, 3.141, 19.226], [0.234, 5.492, 18.271], [-3.754, 8.388, 18.533], [-0.938, 9.057, 18.696], [3.081, 6.312, 18.703], [-0.696, 4.35, 21.159], [-4.485, 7.33, 20.809], [-3.716, 3.682, 20.789], [0.302, 0.924, 20.798], [-0.276, 7.063, 20.571], [-4.237, 10.016, 20.734], [-2.584, 5.756, 21.208], [-6.434, 8.425, 21.358], [-1.698, 2.203, 20.993], [-5.534, 5.21, 21.003], [1.412, 5.271, 20.78], [-2.423, 8.318, 20.979], [-2.229, 6.915, 23.296], [1.815, 4.103, 23.435], [-2.316, 4.018, 23.125], [-6.515, 6.591, 23.329], [1.418, 7.434, 23.324], [-2.641, 9.964, 22.963], [-4.225, 5.648, 23.495], [-0.135, 2.86, 23.423], [-0.166, 5.682, 23.131], [-4.353, 8.333, 23.13], [-0.67, 8.664, 22.894], [3.044, 5.931, 22.803], [-0.14, 4.434, 25.459], [-4.185, 7.171, 25.466], [-3.917, 4.105, 25.248], [0.112, 1.319, 25.314], [-0.093, 7.426, 25.22], [-4.056, 10.311, 24.912], [-2.14, 5.662, 25.408], [-6.087, 8.532, 25.497], [-1.788, 2.749, 25.568], [-5.857, 5.532, 25.794], [1.761, 5.708, 25.364], [-2.317, 8.509, 25.102]]}, "structure_relaxed_in_r2scan": {"lattice_angstrom": [[4.014, 5.676, 0.0], [-8.028, 5.676, 0.0], [-5.833, 0.093, 44.122]], "species": ["Ru", "Ru", "Ru", "Ru", "Ru", "Ru", "Si", "Ru", "Ru", "Si", "Si", "Si", "Si", "Si", "Si", "Si", "Ru", "Ru", "Ru", "Ru", "Ru", "Ru", "Ru", "Al", "As", "Al", "As", "Al", "As", "As", "As", "As", "Al", "Al", "Al", "Al", "Al", "Al", "As", "As", "As", "Al", "As", "Al", "As", "Al", "As", "Al", "As", "Al", "As", "Al", "As", "Al", "As", "Al", "As", "Al", "As", "Al", "As", "Al", "As", "Al", "As", "Al", "As", "Al", "As", "Al", "As", "Al", "As", "Al", "As", "Al", "As", "Al", "As", "Al", "As", "Al", "As", "As", "As", "As", "Al", "Al", "Al", "Al", "Al", "Al", "As", "As", "As", "As", "Al", "As", "As", "Al", "Al", "Ru", "Ru", "Ru", "Ru", "Ru", "Ru", "Ru", "Si", "Si", "Ru", "Si", "Si", "Si", "Ru", "Si", "Si", "Ru", "Si", "Ru", "Ru", "Ru", "Ru", "Ru", "Ru", "Si", "Si", "Ru", "Ru", "Si", "Si", "Ru", "Ru", "Ru", "Ru", "Ru", "Ru", "Si", "Si", "Si", "Si", "Ru", "Ru", "Ru", "Ru", "Ru", "Ru", "Ru", "Ru", "Si", "Si", "Ru", "Ru", "Si", "Si", "Ru", "Ru", "Ru", "Ru", "Ru", "Ru", "Si", "Si", "Si", "Si", "Ru", "Ru", "Ru", "Ru", "Ru", "Ru", "Ru", "Ru"], "cartesian_positions_angstrom": [[1.394, 3.136, -16.686], [-5.938, 5.908, -16.7], [-2.604, 5.926, -16.559], [-4.196, 10.104, -16.207], [-1.812, 3.17, -16.665], [-0.187, 7.246, -16.146], [-4.06, 4.142, -16.245], [1.969, 5.987, -16.392], [-2.121, 8.748, -16.446], [0.028, 1.348, -16.042], [-4.501, 7.684, -15.917], [-0.336, 4.849, -15.8], [-6.413, 4.848, -14.556], [2.113, 4.069, -14.483], [-2.392, 2.088, -14.616], [-1.98, 6.845, -14.361], [-4.342, 5.901, -14.316], [3.529, 5.887, -13.829], [0.024, 3.015, -14.172], [-0.656, 8.803, -13.949], [0.435, 5.843, -13.845], [-3.727, 8.693, -13.844], [-2.165, 4.43, -13.758], [-6.133, 7.277, -13.094], [-3.992, 4.744, -12.209], [-1.49, 1.928, -12.3], [-0.369, 4.379, -12.096], [-2.068, 8.545, -11.963], [-4.214, 10.045, -11.882], [-6.061, 7.199, -10.255], [-2.002, 7.1, -9.998], [2.019, 7.045, -9.986], [-4.098, 5.792, -9.968], [-0.013, 5.653, -9.999], [-3.928, 11.369, -9.861], [-6.027, 8.461, -8.118], [-2.006, 2.859, -8.031], [-1.991, 8.52, -8.003], [-4.013, 4.273, -8.038], [0.015, 4.237, -8.009], [-4.016, 9.878, -7.959], [-4.014, 5.676, -6.021], [-2.007, 7.095, -6.021], [-8.028, 5.676, -6.021], [-6.021, 7.095, -6.021], [0.0, 5.676, -6.021], [-2.007, 1.419, -6.021], [-2.007, 8.514, -4.014], [-4.014, 4.257, -4.014], [-6.021, 8.514, -4.014], [-4.014, 9.934, -4.014], [-2.007, 2.838, -4.014], [0.0, 4.257, -4.014], [-4.014, 5.676, -2.007], [-2.007, 7.095, -2.007], [0.0, 0.0, -2.007], [-6.021, 7.095, -2.007], [0.0, 5.676, -2.007], [-2.007, 1.419, -2.007], [-2.007, 8.514, 0.0], [-4.014, 4.257, 0.0], [-6.021, 8.514, 0.0], [-4.014, 9.934, 0.0], [-2.007, 2.838, 0.0], [0.0, 4.257, 0.0], [-4.014, 5.676, 2.007], [-2.007, 7.095, 2.007], [-8.028, 5.676, 2.007], [-6.021, 7.095, 2.007], [0.0, 5.676, 2.007], [-2.007, 1.419, 2.007], [-2.007, 8.514, 4.014], [-4.014, 4.257, 4.014], [2.007, 2.838, 4.014], [-4.014, 9.934, 4.014], [-2.007, 2.838, 4.014], [0.0, 4.257, 4.014], [-4.014, 5.676, 6.021], [-2.007, 7.095, 6.021], [-8.028, 5.676, 6.021], [-6.021, 7.095, 6.021], [0.0, 5.676, 6.021], [-2.007, 1.419, 6.021], [-4.011, 9.908, 8.0], [-4.012, 4.249, 8.031], [0.01, 4.246, 8.003], [-2.008, 8.517, 8.009], [-1.998, 2.85, 8.029], [-6.018, 8.494, 8.057], [-3.975, 11.328, 9.975], [-4.041, 5.719, 9.988], [0.015, 5.71, 9.95], [2.039, 7.084, 10.014], [-2.018, 7.118, 10.02], [-6.031, 7.114, 10.096], [-4.458, 10.116, 12.044], [-2.206, 8.408, 12.099], [-4.007, 4.692, 12.247], [-0.261, 4.58, 12.096], [-1.726, 1.969, 12.384], [-5.92, 8.109, 12.396], [-2.122, 4.282, 13.626], [-0.654, 8.764, 13.954], [3.519, 5.987, 13.984], [-3.771, 8.65, 13.989], [0.147, 3.041, 13.869], [0.33, 5.974, 13.945], [-4.1, 5.788, 14.441], [-1.93, 6.809, 14.45], [1.676, 7.811, 14.723], [-6.203, 7.098, 14.749], [-2.368, 10.403, 14.719], [2.146, 4.07, 14.648], [-3.74, 3.974, 16.168], [-2.213, 8.47, 16.308], [-4.366, 7.559, 16.261], [-0.186, 4.706, 15.845], [1.951, 5.896, 16.239], [0.379, 1.163, 16.786], [-0.008, 7.426, 16.495], [-4.037, 10.229, 16.626], [-1.382, 2.828, 16.818], [-2.248, 5.653, 16.618], [1.475, 3.226, 16.844], [-5.411, 5.465, 16.852], [-1.73, 6.804, 18.655], [2.299, 3.967, 18.899], [-2.197, 4.133, 18.993], [-6.194, 7.062, 18.975], [1.129, 7.602, 18.7], [-2.796, 10.503, 18.811], [-3.895, 5.855, 18.945], [0.087, 3.112, 19.321], [0.281, 5.418, 18.251], [-3.747, 8.34, 18.496], [-0.964, 9.029, 18.748], [3.071, 6.242, 18.732], [-0.772, 4.341, 21.17], [-4.473, 7.366, 20.847], [-3.722, 3.64, 20.805], [0.28, 0.866, 20.832], [-0.344, 6.988, 20.597], [-4.243, 9.975, 20.731], [-2.645, 5.766, 21.262], [-6.469, 8.332, 21.454], [-1.731, 2.15, 21.016], [-5.525, 5.236, 21.044], [1.368, 5.203, 20.806], [-2.419, 8.349, 21.074], [-2.26, 6.977, 23.346], [1.711, 4.066, 23.418], [-2.302, 4.029, 23.137], [-6.522, 6.612, 23.49], [1.476, 7.427, 23.413], [-2.618, 9.997, 23.03], [-4.23, 5.67, 23.534], [-0.211, 2.803, 23.639], [-0.195, 5.669, 23.171], [-4.368, 8.427, 23.244], [-0.656, 8.682, 22.922], [3.054, 5.846, 22.809], [-0.153, 4.381, 25.516], [-4.172, 7.156, 25.543], [-4.019, 4.141, 25.277], [0.042, 1.469, 25.575], [-0.162, 7.42, 25.152], [-4.025, 10.431, 24.95], [-2.129, 5.69, 25.46], [-6.061, 8.574, 25.557], [-2.007, 2.858, 25.907], [-5.93, 5.578, 25.965], [1.783, 5.728, 25.274], [-2.332, 8.542, 25.204]]}}], "run_times": ["structure search with the learned potential PET-MAD (173 atoms): 812 s on 16 vCPUs (AMD EPYC).", "r²SCAN relaxation in our DFT code (173 atoms): 498 s on 16 vCPUs (AMD EPYC).", "r²SCAN single point in our DFT code (173 atoms): 2,049 s on 16 vCPUs (AMD EPYC)."]}